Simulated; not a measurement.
{"material": "amorphous SiO₂/largely crystalline HfO₂ with an oxide layer of 75% Ra and 25% Dy", "family": "dipole layers between amorphous silica and largely crystalline hafnia", "design": {"dopant": "Ra", "codopant": "Dy", "share": 25}, "added_cations_1e14_per_cm2": {"Dy": 1.81, "Ra": 5.44}, "method": "Learned potentials made this structure. NEP89 quenched the two films, and PET-MAD relaxed them, and then, with every mass set to 25 u, melted the middle of the stack at 5000 K, held it at 3200 K for 4.5 ps, cooled it to 1400 K in 9 ps and then to 100 K, and relaxed it. r²SCAN in our DFT code at 500 eV (PAW, Γ point, dipole correction) then relaxed it for up to 12 steps, towards 0.12 eV/Å. Atoms tagged 0 stayed where the potentials put them, and those tagged 2 moved as one body. The undoped stacks' and crystalline oxides' values were calculated beforehand in our DFT code, with the same PAW files. A threshold shift is the vacuum step of a blank, which is the same stack with a layer of HfO₂, less this stack's. The learned potential is poor for open 4f shells, so it melted Y in place of Dy, and only the DFT relaxation tells the two apart. There Dy is trivalent, with its 4f electrons held in the core, so their levels are left out of the gap.", "check_against_measurements": "This method missed its check: for six elements, differences between mean shifts were 0.32 V off, where 0.25 was allowed and predicting no change gives 0.44. That supports a large change's direction, and not its size. The other quantities are unchecked. Measured with Dy alone, in other stacks: about −0.25 V from a 1 nm cap, of which an unknown share reached the interface (Van Elshocht et al., Journal of Vacuum Science and Technology B 27, 209, 2009). No measured shift was compared for Ra.", "limits": "There is no silicon channel, gate metal or fixed charge, and the layer was put at the interface by hand. The potentials have no explicit long-range electrostatics. PET-MAD's energies favour large dipoles more than r²SCAN's do, so it probably exaggerates differences between layers. The slab's free faces can set its gap. The melt's height is fixed by an assumed volume for each oxide, which the added thickness mostly repeats.", "note": "This is one small glass. Its step scatters from glass to glass by 0.6 to 1.2 V, depending on the layer, so only the mean of many is a prediction. A state's shares are as our DFT code divides it among the atoms, and another division would give other shares.", "caution": "Some of these results are doubtful; see the notes after them.", "zero_of_the_shifts": "The blank only adds HfO₂ to HfO₂, which should shift nothing, yet its vacuum step lies 0.26 ± 0.05 V from that of the stack with no layer, for an unknown cause. So the zero of these shifts is unsure by about that much, and those from the blank were mostly more negative than the measured ones.", "threshold_shift_of_all_cells_V": {"mean": -1.025, "standard_error": 0.08, "cells": 124, "mean_from_the_stack_with_no_layer": -0.768}, "r2SCAN": {"vacuum_step_hafnia_less_silica_eV": 0.97, "slab_gap_eV": 2.808, "highest_filled_state_shares": {"Si": 0.0, "O": 0.95, "Hf": 0.05, "Ra": 0.0, "Dy": 0.0}, "lowest_empty_state_shares": {"Si": 0.09, "O": 0.55, "Hf": 0.03, "Ra": 0.06, "Dy": 0.27}, "threshold_shift_V": -2.211, "largest_force_left_eV_per_angstrom": 0.111, "dopants": {"Dy": {"effective_coordination_number": 4.05, "oxygen_bond_angstrom": 2.183, "share_of_its_oxygens_on_Si": 0.78, "share_of_its_oxygens_on_Hf": 0.44}, "Ra": {"effective_coordination_number": 6.25, "oxygen_bond_angstrom": 2.841, "share_of_its_oxygens_on_Si": 0.47, "share_of_its_oxygens_on_Hf": 0.7}}, "Si_O_Si_bridges": 41, "oxygens_on_one_Si": 14, "O_O_bonds": 0}, "structure_from_the_learned_potentials": {"cell_angstrom": [10.5, 10.5, 30.0], "elements": "Si Si O O O O Si Si O Si Si Si O O Si O O O O O Si Si Si O Si Si O O Si Si O Si O O O O O Si Si O O O O O O O O O O O Si O Si O O O Si O O O Si O O O O O O O O Si Si O O O O O Hf Hf Hf O O O Hf O O O O O Hf O Hf O Hf O O O O Hf O O Hf O Hf Hf Hf O O Hf Hf O Hf O O O O O Hf O O O O O Hf Hf Hf O Hf O Hf O O O O O O Hf O O O O O Hf O Hf Ra Dy O Ra O Ra Dy O Ra Ra O O O Ra O O O", "tags": "11101110100010000010101010011111000100001110011001001010010111100110010111211111121212222121212112221222111211222212111221212112221111222222112111111111111111111", "positions_angstrom": [[3.166, 1.086, 17.228], [8.188, 1.0, 9.299], [2.094, 5.816, 9.799], [2.651, 1.291, 7.324], [0.258, 9.764, 12.359], [7.592, 9.478, 12.7], [3.905, 7.79, 11.996], [8.625, 1.405, 6.215], [5.249, 8.743, 12.255], [2.862, 2.906, 7.255], [1.826, 6.92, 8.608], [10.411, 3.842, 6.165], [4.592, 6.435, 11.371], [6.499, 3.457, 7.488], [7.624, 4.631, 7.532], [4.256, 3.054, 6.333], [7.015, 5.874, 6.708], [8.949, 10.359, 5.792], [2.974, 7.642, 13.263], [7.37, 8.236, 5.667], [0.221, 0.397, 11.272], [3.783, 0.12, 7.362], [2.46, 4.206, 10.013], [3.461, 9.398, 6.331], [6.808, 8.301, 11.949], [7.291, 8.768, 8.873], [8.755, 1.414, 7.858], [6.543, 4.476, 11.238], [10.148, 5.34, 15.828], [7.754, 3.922, 10.343], [9.916, 6.924, 15.627], [4.139, 3.222, 12.634], [2.096, 7.242, 5.462], [6.136, 8.044, 7.983], [7.091, 1.838, 5.729], [3.413, 3.795, 11.263], [9.135, 4.276, 7.078], [0.604, 6.722, 5.949], [6.324, 7.329, 6.519], [3.176, 3.6, 8.713], [0.161, 1.897, 12.07], [4.981, 4.577, 13.194], [7.492, 2.295, 10.088], [7.843, 4.937, 9.096], [9.776, 2.42, 5.583], [7.29, 8.116, 10.387], [1.454, 8.413, 9.161], [1.421, 3.504, 6.748], [3.222, 7.095, 7.784], [9.101, 3.927, 11.233], [3.409, 7.758, 6.306], [8.639, 8.682, 7.914], [5.738, 5.553, 12.13], [4.869, 7.239, 5.798], [3.113, 8.755, 10.988], [10.0, 7.893, 5.684], [8.78, 8.806, 6.265], [1.553, 0.298, 10.283], [7.026, 10.352, 9.121], [9.356, 4.538, 14.583], [0.144, 3.465, 11.491], [3.062, 2.712, 13.716], [0.996, 3.489, 10.123], [5.224, 0.85, 7.137], [3.758, 9.966, 8.823], [0.79, 4.381, 12.608], [6.829, 6.737, 12.618], [0.204, 5.249, 5.328], [0.657, 6.54, 7.566], [2.469, 9.55, 9.76], [5.748, 2.313, 6.616], [9.334, 0.489, 10.342], [1.209, 2.518, 21.015], [7.664, 2.176, 17.332], [7.952, 2.526, 24.666], [1.196, 4.855, 15.682], [8.082, 3.355, 15.746], [5.427, 4.196, 20.492], [5.276, 7.754, 20.589], [5.742, 8.196, 18.615], [3.423, 0.918, 18.802], [2.702, 6.03, 24.66], [2.206, 7.902, 20.422], [10.394, 2.528, 24.609], [0.565, 0.865, 18.503], [7.954, 6.024, 24.661], [2.696, 9.529, 24.664], [10.348, 7.781, 22.652], [9.099, 7.777, 24.239], [4.281, 7.042, 16.31], [6.512, 9.525, 23.139], [6.355, 2.308, 20.983], [9.1, 0.774, 24.241], [2.341, 7.987, 18.455], [7.625, 4.272, 22.85], [8.857, 7.968, 19.033], [5.366, 9.531, 16.007], [3.846, 0.776, 24.239], [5.098, 0.775, 22.654], [7.627, 0.773, 22.853], [0.254, 2.697, 17.718], [5.098, 7.774, 22.652], [3.846, 7.778, 24.236], [3.848, 4.277, 24.241], [0.108, 0.886, 20.449], [6.442, 9.454, 20.971], [4.008, 4.571, 19.189], [1.262, 6.03, 23.133], [7.553, 9.387, 19.172], [6.379, 6.033, 21.002], [6.512, 6.024, 23.138], [7.626, 7.777, 22.851], [5.098, 4.276, 22.656], [10.349, 0.776, 22.653], [1.06, 9.599, 20.918], [10.395, 6.029, 24.606], [2.327, 4.152, 20.328], [8.673, 0.374, 19.989], [3.87, 2.686, 20.795], [2.376, 7.781, 22.845], [2.377, 0.78, 22.848], [3.821, 9.304, 20.556], [6.511, 2.522, 23.139], [6.433, 0.648, 16.611], [1.26, 9.53, 23.134], [6.626, 4.6, 15.808], [4.639, 0.826, 20.435], [10.39, 9.53, 24.608], [1.263, 2.529, 23.136], [2.701, 2.529, 24.665], [10.025, 2.246, 15.851], [9.535, 2.755, 19.443], [1.295, 5.989, 20.917], [3.708, 6.604, 20.641], [5.137, 9.525, 24.607], [9.099, 4.274, 24.236], [5.143, 2.525, 24.613], [5.145, 6.029, 24.612], [7.947, 9.526, 24.672], [2.377, 4.279, 22.85], [6.124, 0.674, 18.832], [7.631, 2.179, 19.348], [10.349, 4.275, 22.651], [4.072, 8.536, 17.406], [0.365, 7.164, 12.908], [7.13, 1.13, 12.71], [1.386, 4.064, 18.638], [3.971, 4.455, 16.622], [2.079, 2.173, 16.657], [6.972, 7.193, 15.749], [0.984, 3.092, 14.445], [7.834, 9.804, 17.187], [3.516, 10.363, 14.042], [0.11, 9.051, 17.228], [7.178, 1.604, 14.781], [6.927, 4.056, 19.206], [9.43, 4.571, 17.115], [9.141, 5.59, 20.113], [2.79, 10.082, 16.619], [4.574, 1.564, 16.502], [5.194, 1.977, 12.41]]}, "structure_after_r2SCAN": {"cell_angstrom": [10.5, 10.5, 30.0], "elements": "Si Si O O O O Si Si O Si Si Si O O Si O O O O O Si Si Si O Si Si O O Si Si O Si O O O O O Si Si O O O O O O O O O O O Si O Si O O O Si O O O Si O O O O O O O O Si Si O O O O O Hf Hf Hf O O O Hf O O O O O Hf O Hf O Hf O O O O Hf O O Hf O Hf Hf Hf O O Hf Hf O Hf O O O O O Hf O O O O O Hf Hf Hf O Hf O Hf O O O O O O Hf O O O O O Hf O Hf Ra Dy O Ra O Ra Dy O Ra Ra O O O Ra O O O", "tags": "11101110100010000010101010011111000100001110011001001010010111100110010111211111121212222121212112221222111211222212111221212112221111222222112111111111111111111", "positions_angstrom": [[3.324, 1.682, 17.057], [8.182, 1.004, 9.308], [2.08, 5.826, 9.786], [2.651, 1.291, 7.324], [0.271, 9.758, 12.304], [7.508, 9.69, 12.636], [3.996, 7.849, 11.886], [8.625, 1.405, 6.215], [5.249, 8.925, 11.862], [2.862, 2.906, 7.255], [1.826, 6.92, 8.608], [10.411, 3.842, 6.165], [4.662, 6.481, 11.264], [6.499, 3.457, 7.488], [7.624, 4.631, 7.532], [4.256, 3.054, 6.333], [7.015, 5.874, 6.708], [8.949, 10.359, 5.792], [3.269, 7.732, 13.272], [7.37, 8.236, 5.667], [0.226, 0.394, 11.235], [3.783, 0.12, 7.362], [2.468, 4.219, 10.018], [3.461, 9.398, 6.331], [6.813, 8.452, 11.889], [7.291, 8.768, 8.873], [8.755, 1.414, 7.858], [6.658, 4.585, 11.313], [10.304, 5.84, 15.696], [7.787, 3.959, 10.374], [10.055, 7.415, 15.529], [4.218, 3.318, 12.604], [2.096, 7.242, 5.462], [6.136, 8.044, 7.983], [7.091, 1.838, 5.729], [3.472, 3.849, 11.218], [9.135, 4.276, 7.078], [0.604, 6.722, 5.949], [6.324, 7.329, 6.519], [3.176, 3.6, 8.713], [0.146, 1.891, 11.978], [4.992, 4.699, 13.162], [7.51, 2.325, 10.094], [7.843, 4.937, 9.096], [9.776, 2.42, 5.583], [7.401, 8.139, 10.368], [1.421, 8.451, 9.014], [1.421, 3.504, 6.748], [3.222, 7.095, 7.784], [9.154, 3.922, 11.209], [3.409, 7.758, 6.306], [8.639, 8.682, 7.914], [5.792, 5.686, 12.141], [4.869, 7.239, 5.798], [2.957, 8.6, 10.909], [10.0, 7.893, 5.684], [8.78, 8.806, 6.265], [1.548, 0.297, 10.222], [7.026, 10.352, 9.121], [9.57, 5.015, 14.435], [0.198, 3.451, 11.453], [3.136, 2.785, 13.651], [1.017, 3.474, 10.056], [5.224, 0.85, 7.137], [3.758, 9.966, 8.823], [0.905, 4.409, 12.48], [6.782, 6.94, 12.631], [0.204, 5.249, 5.328], [0.657, 6.54, 7.566], [2.434, 9.528, 9.722], [5.748, 2.313, 6.616], [9.344, 0.468, 10.291], [1.356, 3.11, 20.881], [7.806, 2.786, 17.197], [8.075, 3.123, 24.531], [1.368, 5.406, 15.478], [8.233, 3.871, 15.566], [5.565, 4.788, 20.334], [5.403, 8.346, 20.468], [5.865, 8.837, 18.505], [3.616, 1.345, 18.609], [2.825, 6.627, 24.525], [2.313, 8.518, 20.28], [10.516, 3.126, 24.474], [0.722, 1.444, 18.411], [8.077, 6.621, 24.526], [2.818, 10.126, 24.528], [10.47, 8.378, 22.517], [9.221, 8.374, 24.104], [4.324, 7.708, 16.313], [6.634, 10.122, 23.004], [6.507, 2.914, 20.854], [9.222, 1.372, 24.106], [2.378, 8.694, 18.336], [7.748, 4.869, 22.714], [8.914, 8.511, 18.859], [5.524, 10.119, 15.908], [3.968, 1.374, 24.104], [5.221, 1.373, 22.519], [7.75, 1.37, 22.718], [0.376, 3.27, 17.662], [5.221, 8.372, 22.517], [3.969, 8.375, 24.101], [3.971, 4.875, 24.105], [0.238, 1.478, 20.337], [6.549, 10.079, 20.844], [4.144, 5.111, 19.029], [1.385, 6.627, 22.998], [7.7, 9.984, 19.06], [6.498, 6.627, 20.868], [6.635, 6.621, 23.003], [7.749, 8.374, 22.716], [5.221, 4.873, 22.521], [10.472, 1.374, 22.518], [1.178, 10.199, 20.808], [10.518, 6.626, 24.471], [2.467, 4.761, 20.179], [8.815, 0.965, 19.872], [4.014, 3.228, 20.616], [2.499, 8.378, 22.71], [2.5, 1.377, 22.712], [3.938, 9.886, 20.456], [6.634, 3.12, 23.004], [6.562, 1.232, 16.5], [1.382, 10.127, 22.998], [6.819, 5.131, 15.603], [4.792, 1.384, 20.294], [10.513, 10.127, 24.473], [1.385, 3.126, 23.0], [2.824, 3.126, 24.53], [10.19, 2.699, 15.792], [9.661, 3.338, 19.363], [1.44, 6.59, 20.798], [3.838, 7.215, 20.395], [5.26, 10.122, 24.471], [9.222, 4.871, 24.101], [5.266, 3.122, 24.478], [5.267, 6.626, 24.477], [8.07, 10.123, 24.536], [2.5, 4.876, 22.714], [6.279, 1.285, 18.699], [7.76, 2.777, 19.211], [10.471, 4.872, 22.515], [4.141, 9.218, 17.36], [0.634, 7.202, 12.929], [7.267, 1.364, 12.664], [1.462, 4.695, 18.546], [4.1, 5.082, 16.392], [2.241, 2.827, 16.611], [7.189, 7.72, 16.15], [1.204, 3.488, 14.499], [7.985, 10.42, 17.087], [3.736, 10.515, 13.922], [0.213, 9.718, 16.997], [7.382, 2.079, 14.636], [7.067, 4.657, 19.066], [9.585, 5.074, 16.965], [9.312, 6.127, 20.039], [2.889, 10.718, 16.39], [4.737, 2.193, 16.39], [5.3, 2.108, 12.356]]}, "notes_on_the_results": {"known_limit": "Where our DFT code holds a lanthanide's 4f shell in the core, it uses pslibrary's PAW files with an added f projector. That projector was set by agreement with VASP, so a repeat in VASP isn't wholly independent. "}, "run_times": ["melt and quench of 2 cells with the learned potential PET-MAD, 64 runs (161 atoms): 2,037 to 5,938 s each on 4 vCPUs (AMD EPYC, Intel Xeon).", "r²SCAN relaxation in our DFT code, 127 runs (161 atoms): 320 to 2,757 s each on 16 vCPUs (AMD EPYC, Intel Xeon).", "HSE06 single point in our DFT code, 4 runs (161 atoms): 553 to 1,303 s each on 16 vCPUs (AMD EPYC, Intel Xeon)."]}